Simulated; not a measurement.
{"formula": "PaTa3O10", "space_group": "Fddd", "property": "electric field gradients and quadrupole couplings", "method": {"name": "r²SCAN", "program": "dft", "known_error": "In our tests on 74 crystals, 83 quadrupole couplings of various elements lay typically 10% from the measured ones, and within 25% four times in five, though small ones can be far off."}, "notes": ["The gradients are for atoms at rest. Vzz is the tensor's principal value of largest size. A coupling is the size of eQVzz/h, for the isotope's tabulated quadrupole moment Q (Stone, IAEA, INDC(NDS)-0833, 2021). A site's number counts its element's sites in the structure's order. The gradients are calculated with harder PAW data than usual, which can change the gradients at elements other than Pa by about a tenth.", "Spin–orbit coupling is left out, which can move the gradients at and beside Pa and Ta. In our tests it moved some heavy elements' by next to nothing, and Bi's in Bi₂Se₃ by over half.", "The remaining notes are on the crystal's structure and ground state.", "Few compounds of Pa have been made, so a missing competing phase is likelier than usual.", "Where empty 5f levels set the gap, that in r²SCAN can be far narrower than a hybrid functional's, and we haven't tested it against measurement."], "values": {"sites": {"Pa": {"Vzz_1e21_V_per_m2": -28.2, "asymmetry": 0.03, "Vzz_axis": "along c (towards a neighbouring O)"}, "Ta1": {"Vzz_1e21_V_per_m2": 15.3, "asymmetry": 0.32, "isotope": "181Ta", "quadrupole_coupling_size_MHz": 1171, "highest_NQR_line_MHz": 248}, "Ta2": {"Vzz_1e21_V_per_m2": -16.4, "asymmetry": 0.02, "isotope": "181Ta", "quadrupole_coupling_size_MHz": 1253, "highest_NQR_line_MHz": 269}, "O1": {"Vzz_1e21_V_per_m2": -2.86, "asymmetry": 0.56, "isotope": "17O", "quadrupole_coupling_size_MHz": 1.77, "highest_NQR_line_MHz": 0.504}, "O2": {"Vzz_1e21_V_per_m2": 2.13, "asymmetry": 0.22, "isotope": "17O", "quadrupole_coupling_size_MHz": 1.32, "highest_NQR_line_MHz": 0.392}, "O3": {"Vzz_1e21_V_per_m2": 1.61, "asymmetry": 0.63, "isotope": "17O", "quadrupole_coupling_size_MHz": 0.996, "highest_NQR_line_MHz": 0.28}, "O4": {"Vzz_1e21_V_per_m2": -2.83, "asymmetry": 0.63, "isotope": "17O", "quadrupole_coupling_size_MHz": 1.75, "highest_NQR_line_MHz": 0.493}}}, "structure": {"origin_choice": 2, "cell": {"a": 7.446, "b": 12.887, "c": 15.81}, "sites": [["Pa", "8a", 0.125, 0.125, 0.125], ["Ta", "8b", 0.125, 0.125, 0.625], ["Ta", "16g", 0.125, 0.125, 0.3834], ["O", "16f", 0.125, 0.3271, 0.125], ["O", "16g", 0.125, 0.125, 0.0033], ["O", "16g", 0.125, 0.125, 0.501], ["O", "32h", 0.0734, 0.274, 0.8765]], "relaxed_in": "r²SCAN", "starting_structure": "a guess, made by putting other elements into another crystal's structure, and relaxing or resizing it with learned potentials"}, "ground_state": {"method": "r²SCAN", "program": "dft", "energy_above_hull_meV_per_atom": 0, "magnetic_order": "none"}, "run_times": {"this_property": ["r²SCAN single point with electric field gradients (28 atoms, 5×5×5 k-mesh, 800 eV cutoff): 49 s on 16 vCPUs (Intel Xeon)."]}}